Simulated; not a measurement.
{"formula": "Er4Pt9Al24", "space_group": "P-1", "property": "surface energy and work function", "of": {"face": "(0 1 0)", "termination": "Al, with PtAl at 0.46 Å beneath it as cut"}, "method": {"name": "r²SCAN on a slab", "program": "our DFT code", "known_error": "In our r²SCAN tests, work functions were 0.2 eV too low on average and up to 0.7 (37 faces of 16 crystals), and five elements' mean surface energies within 21% of measurement; compounds' are untested."}, "notes": ["The surface stress is rough: in our test on one face of a metal, it went from 0.8 to 1.9 N/m with the mesh and the thickness.", "The cut isn't flat, but goes round some atoms.", "The cut breaks 23.7 Al–Al (2.66 to 2.95 Å), 14.4 Pt–Al (2.53 to 2.74 Å), 6.2 Er–Al (3.06 to 3.07 Å) and 2.1 Er–Pt (3.29 Å) bonds per nm², for the two new faces together.", "The slab is bare and stoichiometric. A learned potential (PET-OMat) chose its cut and starting positions, from which r²SCAN relaxed it. A reconstruction may have been missed, and no other thickness was tried.", "The values leave out spin–orbit coupling.", "The remaining notes are on the crystal's structure and ground state.", "Er is calculated as trivalent, with its 4f electrons held in the core, so their moment and levels are left out. Its PAW file is pslibrary's, regenerated with an added f projector that was set by agreement with VASP.", "The ground state's values with spin–orbit coupling are our DFT code's without it, plus the changes that VASP finds in r²SCAN, since our DFT code can't add it with our PAW files that hold 4f electrons in the core."], "structure": {"cell": {"a": 7.473, "b": 7.475, "c": 13.064, "alpha": 79.07, "beta": 84.54, "gamma": 60.12}, "sites": [["Er", "2i", 0.0013, 0.7324, 0.8078], ["Er", "2i", 0.3319, 0.0624, 0.8077], ["Pt", "1a", 0, 0, 0], ["Pt", "2i", 0.0086, 0.1117, 0.6391], ["Pt", "2i", 0.3248, 0.454, 0.6379], ["Pt", "2i", 0.3282, 0.3283, 0.9999], ["Pt", "2i", 0.3332, 0.2044, 0.3609], ["Al", "2i", 0.0006, 0.352, 0.9447], ["Al", "2i", 0.0006, 0.1859, 0.441], ["Al", "2i", 0.0066, 0.5564, 0.3285], ["Al", "2i", 0.1306, 0.8081, 0.1844], ["Al", "2i", 0.3324, 0.6829, 0.9537], ["Al", "2i", 0.3334, 0.1468, 0.559], ["Al", "2i", 0.3323, 0.5209, 0.4388], ["Al", "2i", 0.3337, 0.9822, 0.0553], ["Al", "2i", 0.3345, 0.8829, 0.3287], ["Al", "2i", 0.336, 0.3979, 0.1831], ["Al", "2i", 0.3402, 0.7695, 0.6699], ["Al", "2i", 0.4582, 0.397, 0.8165]], "relaxed_in": "r²SCAN", "starting_structure": "a calculated one from the Materials Project", "slab": {"atoms": 74, "thickness_A": 12.8, "surface_cell": {"a": 7.47, "b": 13.06, "gamma": 95.5}}}, "values": {"surface_energy_J_per_m2": 1.82, "work_function_eV": 4.36, "tensile_surface_stress_averaged_over_directions_N_per_m": 1.8, "outer_atoms_move_out_from_slab_middle_A": {"Al": -0.34}}, "ground_state": {"method": "r²SCAN", "program": "our DFT code", "energy_above_hull_meV_per_atom": 0, "magnetic_order_without_4f_moments": "none"}, "notes_on_the_results": {"notes": ["Another cut of this face gives 1.75 J/m², as the mean of its two sides.", "Another cut of this face gives 1.76 J/m², as the mean of its two sides."]}, "run_times": {"this_property": ["The learned potential PET-OMat, first guess at the structure, which DFT may not use (37 atoms): 21 s on 4 vCPUs (AMD EPYC).", "The learned potential PET-OMat, screening and relaxations of candidate slabs, 4 runs: from 57 s (at most 112 atoms, 1 face) to 4.9 min (at most 112 atoms, 12 faces) on 16 vCPUs, summing to 9.8 min.", "Our DFT code, r²SCAN relaxation in a fixed cell, 5 runs (cell with vacuum): from 88 s (37 atoms, 25 k-points, 4 steps) to 4.8 min (74 atoms, 15 k-points, 6 steps) on 16 vCPUs (Intel Xeon), summing to 16 min.", "Our DFT code, r²SCAN single point, 8 runs: from 84 s (37 atoms, 440 k-points) to 6.0 min (74 atoms, 40 k-points, cell with vacuum) on 16 vCPUs, summing to 31 min.", "Together these used 15 vCPU-hours.", "These runs were for 5 cuts of its faces together."]}}